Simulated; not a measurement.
{"formula": "LaFe2Al", "space_group": "Pmma", "property": "electric field gradients and quadrupole couplings", "method": {"name": "r²SCAN", "program": "dft", "known_error": "In our tests on 74 crystals, none a known magnet or with a U, 83 quadrupole couplings lay typically 10% from the measured ones, but small ones can be far off, and in four salts with nearly degenerate d orbitals Fe's Mössbauer splittings were mostly 1.6 to 3 times too large."}, "notes": ["The gradients are for atoms at rest. Vzz is the tensor's principal value of largest size. A coupling is the size of eQVzz/h, for the isotope's tabulated quadrupole moment Q (Stone, IAEA, INDC(NDS)-0833, 2021). A site's number counts its element's sites in the structure's order.", "The gradients are those of the magnetic state, whose order, uneven filling of the orbitals or slight distortion can give a site a gradient or an asymmetry that the structure's symmetry forbids. Where it makes a site's atoms differ, the largest is given. An NQR line leaves out the hyperfine field of that order, which would split it.", "The remaining notes are on the crystal's structure and ground state.", "r²SCAN puts the magnetic metals Cr, Fe and Co too low in energy beside many of their compounds, so one that has been made can seem unstable, most of all where that element is among its competing phases.", "r²SCAN can give a metal moments that are too large, or that the real one lacks, and can choose the wrong order."], "caution": "Some of these results are doubtful; see the notes after them.", "values": {"sites": {"La": {"Vzz_1e21_V_per_m2": 0.75, "asymmetry": 0.44, "isotope": "139La", "quadrupole_coupling_size_MHz": 3.73, "highest_NQR_line_MHz": 0.784}, "Fe1": {"Vzz_1e21_V_per_m2": 6.7, "asymmetry": 0.26}, "Fe2": {"Vzz_1e21_V_per_m2": -7.21, "asymmetry": 0.94}, "Al": {"Vzz_1e21_V_per_m2": 1.08, "asymmetry": 0.42, "Vzz_axis": "along a", "isotope": "27Al", "quadrupole_coupling_size_MHz": 3.83, "highest_NQR_line_MHz": 1.11}}}, "structure": {"cell": {"a": 5.225, "b": 4.017, "c": 7.298}, "sites": [["La", "2e", 0.25, 0, 0.3246], ["Fe", "2b", 0, 0.5, 0], ["Fe", "2e", 0.25, 0, 0.9168], ["Al", "2f", 0.25, 0.5, 0.6977]], "relaxed_in": "r²SCAN", "starting_structure": "a calculated one from the Alexandria database"}, "ground_state": {"method": "r²SCAN", "program": "dft", "energy_above_hull_meV_per_atom": 68, "magnetic_order": "antiferromagnetic", "kind_of_order_is_decided_in_this_method": false}, "notes_on_the_results": {"notes": ["By Löwdin's projections, Al's p orbital along the axis of Vzz holds 0.77 electrons, and the two across it 0.82 each on average. These counts move charge from anions to cations, so they compare only between sites with like neighbours, and to about 0.03 electron. In our tests an imbalance of under 0.2 electron followed the gradient poorly.", "At La, Fe1 and Fe2, a coarser mesh of k-points may change the gradient by up to a quarter, or by 0.04 × 10²¹ V/m² where it is small.", "Where the asymmetry is near 1, Vzz's sign and axis say little.", "The remaining notes are on the crystal's structure and ground state.", "The magnetic order is undecided, since the lowest states are too close to rank with confidence."]}, "run_times": {"this_property": ["r²SCAN single point with electric field gradients, 2 runs (16 atoms, spin-polarised): 28 s (288 k-points) and 48 s (594 k-points) on 16 vCPUs (AMD EPYC).", "r²SCAN single point (16 atoms, 288 k-points, spin-polarised): 36 s on 16 vCPUs (AMD EPYC).", "Together these used 30 vCPU-minutes."]}}